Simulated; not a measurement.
{"material": "P-6m2 LiPd(0001) on Fm-3m ZrN(100)", "family": "joints between two conductors", "design": {"substrate": "ZrN", "film": "LiPd", "fit": 1}, "method": "One abrupt interface between two stoichiometric slabs in vacuum, at 0 K, with the film strained to the substrate. Each crystal was relaxed beforehand in r²SCAN+rVV10 in VASP. The learned potential PET-MAD ranked its faces and endings, and with D3 chose the arrangement, and but for a ferromagnet set the film's thinning and inner displacements and each slab's far face, which DFT holds as they are. r²SCAN+rVV10 in our DFT code (PAW, 480 eV, dipole correction) relaxed up to 6 Å on each side of the interface, and the same atoms of each slab alone, for up to three pairs of endings. The values are those of the pair with the highest work of separation less what its two cuts cost in the potential.", "check_against_measurements": {"summary": "The works were compared with published values for 30 pairs. The 6 pairs of solid elements, whose values rest on estimated surface energies, were 0.27 J/m² off (root mean square), but the 24 of a metal on a carbide, nitride or boride, mostly measured as liquid drops and then raised by 28% (the median by which the solid metals' calculated surface energies exceed their liquids' measured surface tensions), were 1.3 J/m² too high on average, and their differences hardly beat predicting none (1.15 against 1.26 J/m²). The work functions of 41 faces, nearly all of elements, were 0.31 eV off, and 0.11 eV too low on average. Works between other compounds, and the distance, are unchecked. About a fifth of the library was added after this comparison: most of its magnets, ordered alloys and semimetals, every crystal of over 24 atoms, and those with Pr, Nd or a noble gas.", "properties": {"work of separation": {"bar": "missed, with an error in a change of 1.18 J/m², against a bar of 0.45 and 1.44 for predicting no change", "least_change_taken_as_resolved": "1.45 J/m²"}, "contact potential": {"bar": "missed, with an error in a change of 0.41 eV, against a bar of 0.30 and 0.82 for predicting no change", "least_change_taken_as_resolved": "0.45 eV"}}}, "known_limit": "Where a line on other endings gives only their values, their warnings weren't printed. Such an ending may have a field, charge in its bands, next to no gap or rearranged atoms, as about half of those in a test of junctions did.", "warnings": ["Nothing tests whether the two crystals would react, or whether this interface could be grown. Other faces, endings or oxygen contents can give very different values."], "substrate": {"formula": "ZrN", "space_group": "Fm-3m", "lattice_lengths_A": [4.58, 4.58, 4.58], "face": "(100)", "cells_in_the_ending": 1, "outer_planes_before_relaxing": "ZrN, ZrN at 2.3 Å", "bare_work_function_eV": 2.14}, "film": {"formula": "LiPd", "space_group": "P-6m2", "lattice_lengths_A": [2.76, 2.76, 4.127], "face": "(0001)", "cells_in_the_ending": 1, "outer_planes_before_relaxing": "Pd, Li at 2.1 Å", "bare_work_function_eV": 5.21}, "fit": "5 cells of LiPd(0001) on 3 of ZrN(100), with [10-10] along [001], in 31.5 Å² and 66 atoms; the film is strained by −0.4% and −4.2% in the plane and +1.0% along its normal", "values": {"work_of_separation_J_per_m2": 2.58, "shortest_distance_across_A": 2.71, "contact_potential_eV": 3.08}, "standard_errors": {}, "definitions": {"work_of_separation_J_per_m2": "The energy to part the interface into two relaxed slabs, with the film still strained.", "shortest_distance_across_A": "The shortest distance between an atom of the substrate and one of the film.", "contact_potential_eV": "The film's work function less the substrate's, on the bare faces that join."}, "search": ["the learned potential PET-MAD, with D3's dispersion, relaxed 32 placings of 2 pairs of endings, and has a work of separation of 2.84 J/m² for this one", "ZrN ends, before relaxing and in one cell of its face, in ZrN, ZrN at 2.3 Å", "LiPd ends, before relaxing and in one cell of its face, in Pd, Li at 2.1 Å"], "other_endings": ["in the same DFT with LiPd ending in Li, Pd at 2.1 Å, which ranks 1.26 J/m² behind: contact potential +1.76 eV and work of separation 1.34 J/m²"], "bonding": "shortest distance across 2.71 Å (Pd–Zr, the film's atom first); contacts within 1.17 times their covalent radii and 0.7 Å of both atoms' shortest: Pd–Zr 28.6 per nm² at 2.71–3.21 Å", "structure": {"cell_A": [[3.239, 3.239, 0.0], [-6.477, 3.239, 0.0], [0.0, 0.0, 38.4]], "symbols": "Zr N Zr N Zr N Zr N Zr N Zr N Zr N Zr N Zr N Zr N Zr N Zr N Zr N Zr N Zr N Zr N Zr N Zr N Li Pd Li Pd Li Pd Li Pd Li Pd Li Pd Li Pd Li Pd Li Pd Li Pd Li Pd Li Pd Li Pd Li Pd Li Pd", "substrate_atoms": 36, "positions_from_the_learned_potential_A": [[-1.62, 4.86, 7.24], [-6.47, 3.24, 7.03], [-3.24, 3.24, 9.42], [-1.62, 4.86, 9.39], [-1.62, 4.86, 11.7], [-0.0, 3.24, 11.7], [-3.24, 3.24, 13.99], [-1.62, 4.86, 13.99], [-1.61, 4.86, 16.27], [-3.24, 3.24, 16.37], [-3.23, 3.25, 18.7], [-1.62, 4.86, 18.47], [-4.86, 4.86, 7.24], [0.0, 3.24, 7.03], [-3.24, 6.48, 9.42], [-4.86, 4.86, 9.39], [1.62, 1.62, 11.7], [-3.24, 3.24, 11.7], [0.0, 0.0, 13.99], [-4.86, 4.86, 13.99], [1.62, 1.62, 16.27], [-6.47, 3.24, 16.37], [-6.47, 3.25, 18.7], [1.62, 1.62, 18.47], [-1.62, 1.62, 7.24], [-3.23, 3.24, 7.03], [-0.0, 3.24, 9.42], [-1.62, 1.62, 9.39], [-1.62, 1.62, 11.7], [-3.24, 6.48, 11.7], [-0.0, 3.24, 13.99], [-1.62, 1.62, 13.99], [-1.62, 1.62, 16.28], [0.0, 3.24, 16.38], [-0.02, 3.22, 18.72], [-1.62, 1.62, 18.47], [-4.93, 4.17, 31.37], [-3.79, 5.31, 29.42], [-4.92, 4.18, 27.35], [-3.78, 5.32, 25.31], [-4.93, 4.16, 23.24], [-3.8, 5.29, 21.15], [-0.39, 2.87, 31.37], [0.74, 4.01, 29.42], [-0.38, 2.88, 27.35], [0.76, 4.03, 25.31], [-0.39, 2.88, 23.27], [0.77, 4.04, 21.21], [2.2, 3.52, 31.37], [0.09, 1.42, 29.42], [2.21, 3.53, 27.35], [0.11, 1.44, 25.3], [2.2, 3.51, 23.25], [0.1, 1.44, 21.19], [-2.34, 4.82, 31.37], [-4.44, 2.72, 29.42], [-2.33, 4.83, 27.35], [-4.43, 2.73, 25.31], [-2.35, 4.82, 23.25], [-4.46, 2.71, 21.15], [-2.98, 2.23, 31.37], [-1.85, 3.36, 29.42], [-2.98, 2.24, 27.35], [-1.84, 3.38, 25.31], [-3.0, 2.23, 23.26], [-1.83, 3.37, 21.19]], "relaxed_positions_A": [[-1.62, 4.86, 7.24], [-6.47, 3.24, 7.03], [-3.24, 3.24, 9.42], [-1.62, 4.86, 9.39], [-1.62, 4.86, 11.7], [0.0, 3.24, 11.7], [-3.24, 3.24, 13.99], [-1.62, 4.86, 13.99], [-1.62, 4.86, 16.28], [-3.24, 3.24, 16.38], [-3.23, 3.25, 18.73], [-1.61, 4.86, 18.46], [-4.86, 4.86, 7.24], [0.0, 3.24, 7.03], [-3.24, 6.48, 9.42], [-4.86, 4.86, 9.39], [1.62, 1.62, 11.7], [-3.24, 3.24, 11.7], [0.0, 0.0, 13.99], [-4.86, 4.86, 13.99], [1.62, 1.62, 16.28], [-6.48, 3.24, 16.38], [-6.47, 3.25, 18.71], [1.62, 1.63, 18.46], [-1.62, 1.62, 7.24], [-3.23, 3.24, 7.03], [-0.0, 3.24, 9.42], [-1.62, 1.62, 9.39], [-1.62, 1.62, 11.7], [-3.24, 6.48, 11.7], [0.0, 3.24, 13.99], [-1.62, 1.62, 13.99], [-1.62, 1.62, 16.28], [0.0, 3.24, 16.38], [-0.01, 3.23, 18.72], [-1.62, 1.62, 18.46], [-4.93, 4.18, 31.43], [-3.8, 5.32, 29.49], [-4.92, 4.19, 27.42], [-3.79, 5.31, 25.34], [-4.92, 4.16, 23.26], [-3.81, 5.28, 21.14], [-0.4, 2.88, 31.43], [0.74, 4.02, 29.49], [-0.39, 2.89, 27.42], [0.74, 4.01, 25.34], [-0.38, 2.89, 23.27], [0.75, 4.03, 21.19], [2.19, 3.53, 31.43], [0.09, 1.43, 29.49], [2.2, 3.54, 27.42], [0.1, 1.42, 25.34], [2.21, 3.51, 23.26], [0.09, 1.43, 21.18], [-2.34, 4.83, 31.43], [-4.45, 2.72, 29.49], [-2.33, 4.84, 27.42], [-4.44, 2.71, 25.34], [-2.36, 4.83, 23.26], [-4.47, 2.7, 21.16], [-2.99, 2.24, 31.43], [-1.86, 3.37, 29.49], [-2.98, 2.25, 27.42], [-1.85, 3.36, 25.34], [-3.0, 2.24, 23.27], [-1.84, 3.36, 21.2]], "largest_force_eV_per_A": 0.018}, "run_times": ["structure search with the learned potential PET-MAD and D3 (66 atoms): 94 s on 16 vCPUs (AMD EPYC).", "r²SCAN+rVV10 relaxation of a slab in our DFT code, 5 runs (30 to 66 atoms): 23 to 127 s each on 16 vCPUs (AMD EPYC, Intel Xeon).", "r²SCAN+rVV10 single point of a slab in our DFT code, 5 runs (30 to 66 atoms): 24 to 128 s each on 16 vCPUs (AMD EPYC, Intel Xeon)."]}